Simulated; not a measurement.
{"formula": "Pt2CuSn4", "space_group": "R-3m", "property": "Bader charges", "method": {"name": "r²SCAN, with Bader's analysis of the density", "program": "our DFT code", "known_error": "In our tests on over 100 crystals, our DFT code's and VASP's mean charges of an element differed by 0.01 e in the median, and by about 0.3 e at most, in perchlorates, where our DFT code's match a calculation with all the electrons."}, "notes": ["Sites are numbered by element in the order of the structure's list, and are given only where an element's atoms differ by 0.05 e or more.", "A Bader charge is not an oxidation state: in a salt it's usually smaller, and in an alloy it also counts how the atoms share the space.", "Our own script averages the atoms' charges, and gives any maximum of the density on a bond between two like atoms of a non-metal or metalloid to those atoms.", "Electrons between the atoms, as in an electride, count as an atom's unless the density has a maximum there.", "The values leave out spin–orbit coupling."], "structure": {"cell": {"a": 4.339, "c": 26.901}, "sites": [["Pt", "6c", 0, 0, 0.0958], ["Cu", "3a", 0, 0, 0], ["Sn", "6c", 0, 0, 0.2014], ["Sn", "6c", 0, 0, 0.3802]], "relaxed_in": "r²SCAN", "starting_structure": "a calculated one from the Alexandria database"}, "values": {"mean_charges_e": {"Pt": -1.25, "Cu": -0.03, "Sn": 0.63}, "charges_of_unlike_sites_e": {"Sn1": 0.73, "Sn2": 0.54}, "mean_basin_volumes_Å3": {"Pt": 23.8, "Cu": 14.4, "Sn": 21.1}}, "ground_state": {"method": "r²SCAN", "program": "our DFT code", "energy_above_hull_meV_per_atom": 12, "magnetic_order": "none"}, "run_times": {"this_property": ["Our DFT code, r²SCAN single point with Bader charges (7 atoms, 722 k-points): 21 s on 4 vCPUs (AMD EPYC)."]}}